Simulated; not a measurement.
{"formula": "Rh4IrGa5", "space_group": "P4/mmm", "property": "Bader charges", "method": {"name": "r²SCAN, with Bader's analysis of the density", "program": "our DFT code", "known_error": "In our tests on over 100 crystals, our DFT code's and VASP's mean charges of an element differed by 0.01 e in the median, and by about 0.3 e at most, in perchlorates, where our DFT code's match a calculation with all the electrons."}, "notes": ["Sites are numbered by element in the order of the structure's list, and are given only where an element's atoms differ by 0.05 e or more.", "A Bader charge is not an oxidation state: in a salt it's usually smaller, and in an alloy it also counts how the atoms share the space.", "Our own script averages the atoms' charges, and gives any maximum of the density on a bond between two like atoms of a non-metal or metalloid to those atoms.", "Electrons between the atoms, as in an electride, count as an atom's unless the density has a maximum there.", "The values leave out spin–orbit coupling."], "structure": {"cell": {"a": 3.007, "c": 15.04}, "sites": [["Rh", "2g", 0, 0, 0.2009], ["Rh", "2g", 0, 0, 0.4003], ["Ir", "1a", 0, 0, 0], ["Ga", "1d", 0.5, 0.5, 0.5], ["Ga", "2h", 0.5, 0.5, 0.102], ["Ga", "2h", 0.5, 0.5, 0.3008]], "relaxed_in": "r²SCAN", "starting_structure": "a calculated one from the Alexandria database"}, "values": {"mean_charges_e": {"Rh": -0.66, "Ir": -0.91, "Ga": 0.71}, "charges_of_unlike_sites_e": {"Ga1": 0.66, "Ga2": 0.78, "Ga3": 0.67}, "mean_basin_volumes_Å3": {"Rh": 16.2, "Ir": 18.1, "Ga": 10.6}}, "ground_state": {"method": "r²SCAN", "program": "our DFT code", "energy_above_hull_meV_per_atom": 1, "magnetic_order": "none"}, "run_times": {"this_property": ["Our DFT code, r²SCAN single point with Bader charges (10 atoms, 676 k-points): 34 s on 4 vCPUs (AMD EPYC)."]}}